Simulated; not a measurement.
{"formula": "Ba2Ca3Ag2", "space_group": "C2/m", "property": "magnetic moments under pressure", "method": {"name": "r²SCAN, from cells of slightly less and more volume with the shape and atoms relaxed, at 0 K", "program": "dft", "known_error": "In our tests of r²SCAN on three strongly magnetic metals, the net moment's fall with pressure was within 12% of the measured one in two of them, but three times too small in YFe₂, and in 29 crystals whose d ln m/d ln V was 1 or more, another meta-GGA found no magnetic order in half, and typically differed by a factor of two in the rest."}, "caution": "The crystal's structure or ground state is in some doubt; see the notes after the results.", "values": {"log_moment_slope_with_log_volume": -0.24, "hydrostatic_bulk_modulus_GPa": 18.8}, "structure": {"cell": {"a": 13.357, "b": 4.487, "c": 10.159, "beta": 116.75}, "sites": [["Ba", "4i", 0.345, 0, 0.208], ["Ca", "2a", 0, 0, 0], ["Ca", "4i", 0.1272, 0, 0.4317], ["Ag", "4i", 0.3471, 0, 0.7666]], "relaxed_in": "r²SCAN", "starting_structure": "a calculated one from the Alexandria database"}, "ground_state": {"method": "r²SCAN", "program": "dft", "energy_above_hull_meV_per_atom": 31, "magnetic_order": "ferromagnetic", "kind_of_order_is_decided_in_this_method": false}, "notes_on_the_results": {"notes": ["With 2% less and more volume (steps of 0.02 in ln V), and the shape and atoms relaxed, in the same magnetic order, the pressure changes by +0.39 and −0.36 GPa, which is a bulk modulus of 18.8 GPa. Each 1% of volume changes a by 0.36%, b by 0.22% and c by 0.40%, and the angles too.", "The integral of the spin density's size, which is 0.26 μB per atom, changes by +0.45% when squeezed and by −0.51% when stretched, so d ln m/d ln V is −0.24. The net moment changes by −0.004 and +0.002 μB per formula unit.", "The remaining notes are on the crystal's structure and ground state.", "The magnetic order is undecided, since a rougher run with opposed spins, which are slight within the atomic spheres, ended near or below parallel spins and wasn't followed up. DFT often gives a metal weak moments that the real one lacks, so this one's may not be real."]}, "run_times": {"this_property": ["r²SCAN relaxation in a fixed cell, 7 runs (7 atoms, 400 k-points, spin-polarised): from 49 s (1 step) to 93 s (3 steps) on 16 vCPUs, summing to 8.5 min."]}}